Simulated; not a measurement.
{"formula": "K3NaPu2O6", "space_group": "C2/c", "property": "band gap", "method": {"name": "HSE06, without phonons or spin–orbit coupling", "program": "dft", "known_error": "We have no test on such magnets, and in our tests on four magnetic dioxides of actinides HSE06 missed the measured gap by 0.3 eV on average."}, "notes": ["The least direct gap is taken within one spin.", "HSE06's band edges were sought on its k-mesh, at points where the ground state's bands lie at or near their edges, and where its own levels pointed to a narrower gap. So a place that symmetry doesn't fix is usually taken from those bands, and is only rough.", "Spin–orbit coupling, which is left out, splits a partly filled f shell, and may change this gap markedly.", "Coordinates of k are in the reciprocal axes of the conventional cell.", "The remaining notes are on the crystal's structure and ground state.", "A partly filled 5f shell has several states in r²SCAN, and a calculation can end in one that is up to 0.1 eV per atom above the lowest, with another gap and another ranking of the magnetic orders.", "r²SCAN puts the filled 5f levels of plutonium too high and the empty ones too low, so the real gap may be much wider than r²SCAN's, as it was by 1.5 to 2 eV in our tests of three dioxides.", "r²SCAN can choose the wrong magnetic order, or give one to a crystal that really has none."], "caution": "The crystal's structure or ground state is in some doubt; see the notes after the results.", "values": {"band_gap_eV": 2.76, "gap_type": "indirect", "valence_top_at": "zone-boundary point k = (0.5, 0.5, −0.5)", "conduction_bottom_at": "Γ", "least_direct_gap_eV": 2.96, "least_direct_gap_at": "near k = (0.33, 0, −0.5)", "band_gap_with_spin_orbit_eV": null}, "structure": {"cell": {"a": 6.097, "b": 10.465, "c": 12.486, "beta": 99.32}, "sites": [["K", "4c", 0.25, 0.25, 0], ["K", "8f", 0.2323, 0.0779, 0.5], ["Na", "4e", 0, 0.9161, 0.25], ["Pu", "4e", 0, 0.2499, 0.25], ["Pu", "4e", 0, 0.5835, 0.25], ["O", "8f", 0.0974, 0.4164, 0.1532], ["O", "8f", 0.1523, 0.0997, 0.1553], ["O", "8f", 0.1526, 0.2676, 0.6542]], "relaxed_in": "r²SCAN", "starting_structure": "a guess, made by putting other elements into another crystal's structure, and relaxing or resizing it with learned potentials"}, "ground_state": {"method": "r²SCAN", "program": "dft", "energy_above_hull_meV_per_atom": 0, "band_gap_eV": 0.84, "band_gap_with_spin_orbit_eV": 0.74, "magnetic_order": "ferromagnetic", "kind_of_order_is_decided_in_this_method": false}, "notes_on_the_results": {"notes": ["Both edges belong to the majority spin.", "HSE06 with spin–orbit coupling isn't set up here for magnets. The change that the coupling makes in r²SCAN would leave a gap of 2.66 eV, but what it does to this partly filled shell there needn't hold in HSE06.", "The remaining notes are on the crystal's structure and ground state.", "The ground state's moments on plutonium are the spins alone, without the orbital moments that spin–orbit coupling brings. The real moments on plutonium, and their order, may be quite different, or they may vanish.", "The magnetic order is undecided, since the lowest states are too close to rank with confidence.", "A run with spin–orbit coupling can settle in several states, so it was started both afresh and from the saved density of a run without the coupling. The start from the density gives the values with the coupling, since it ended 28 meV per Pu atom below the fresh start, which had a gap of 0.53 eV. These starts can't rule out a still lower state. Each run that read the density was on the DFT code, and its time includes a repeat of the run that saved it."]}, "run_times": {"this_property": ["HSE06 single point with band energies, 2 runs (24 atoms, 24 k-points, bands at 5 k-points, spin-polarised): 13 to 22 min each on 16 vCPUs.", "PBEsol+U single point, 2 runs (24 atoms, 9 k-points, spin-polarised): 28 to 36 s each on 4 vCPUs (Intel Xeon).", "PBEsol+U search for the lowest filling of the orbitals (24 atoms, 9 k-points, spin-polarised, light settings): 3.3 min on 4 vCPUs (Intel Xeon).", "Together these used 9.7 vCPU-hours."]}}